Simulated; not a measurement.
{"formula": "Cr2S3", "space_group": "R-3", "property": "Bader charges", "method": {"name": "r²SCAN, with Bader's analysis of the density", "program": "our DFT code", "known_error": "In our tests on over 100 crystals, our DFT code's and VASP's mean charges of an element differed by 0.01 e in the median, and by about 0.3 e at most, in perchlorates, where our DFT code's match a calculation with all the electrons."}, "notes": ["A Bader charge is not an oxidation state: in a salt it's usually smaller, and in an alloy it also counts how the atoms share the space.", "Our own script averages the atoms' charges, and gives any maximum of the density on a bond between two like atoms of a non-metal or metalloid to those atoms.", "The remaining notes are on the crystal's structure and ground state.", "r²SCAN can choose the wrong magnetic order, or give one to a crystal that really has none."], "caution": "The crystal's structure or ground state is in some doubt; see the notes after the results.", "structure": {"cell": {"a": 5.957, "c": 16.807}, "sites": [["Cr", "3a", 0, 0, 0], ["Cr", "3b", 0, 0, 0.5], ["Cr", "6c", 0, 0, 0.1735], ["S", "18f", 0.0058, 0.3247, 0.0867]], "relaxed_in": "r²SCAN", "starting_structure": "a calculated one from the Materials Project"}, "values": {"mean_charges_e": {"Cr": 1.41, "S": -0.94}, "mean_basin_volumes_Å3": {"Cr": 9.5, "S": 22.4}}, "ground_state": {"method": "r²SCAN", "program": "our DFT code", "energy_above_hull_meV_per_atom": 0, "magnetic_order": "ferrimagnetic", "kind_of_order_is_decided_in_this_method": false}, "notes_on_the_results": {"notes": ["The remaining notes are on the crystal's structure and ground state.", "The magnetic order is undecided, since the runs disagree on how the lowest states rank. Its opposed Cr moments are equal, as in an antiferromagnet, and it counts as ferrimagnetic only because no symmetry relates their sites.", "Against the structure on which the magnetic orders were first compared, the lowest one's relaxation strains the crystal by up to 1.1% and shifts atoms by up to 0.08 Å.", "Without a U, the gap in r²SCAN of a compound with moments on an open d shell can be several times too narrow."]}, "run_times": {"this_property": ["Our DFT code, r²SCAN single point with Bader charges (10 atoms, 6×6×6 k-mesh, spin-polarised): 16 s on 4 vCPUs (AMD EPYC)."]}}